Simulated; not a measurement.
{"formula": "CrNi4Pt7", "space_group": "P-1", "property": "electric field gradients and quadrupole couplings", "method": {"name": "r²SCAN", "program": "our DFT code", "known_error": "These runs use our DFT code's usual PAW data, as the ground state did."}, "notes": ["The gradients are for atoms at rest. Vzz is the tensor's principal value of largest size. A coupling is the size of eQVzz/h, for the isotope's tabulated quadrupole moment Q (Stone, IAEA, INDC(NDS)-0833, 2021). A site's number counts its element's sites in the structure's order.", "Spin–orbit coupling is left out, which can move the gradients at and beside Pt. In our tests it moved some heavy elements' by next to nothing, and Bi's in Bi₂Se₃ by over half.", "The gradients are those of the magnetic state, whose order, uneven filling of the orbitals or slight distortion can give a site a gradient or an asymmetry that the structure's symmetry forbids. Where it makes a site's atoms differ, the largest is given. An NQR line leaves out the hyperfine field of that order, which would split it.", "The remaining notes are on the crystal's structure and ground state.", "r²SCAN puts the magnetic metals Cr, Fe and Co too low in energy beside many of their compounds, so one that has been made can seem unstable, most of all where that element is among its competing phases.", "r²SCAN can give a metal moments that are too large, or that the real one lacks, and can choose the wrong order."], "caution": "Some of these results are doubtful; see the notes after them.", "values": {"sites": {"Cr": {"Vzz_1e21_V_per_m2": -0.67, "asymmetry": 0.99, "isotope": "53Cr", "quadrupole_coupling_size_MHz": 2.43, "highest_NQR_line_MHz": 1.4}, "Ni1": {"Vzz_1e21_V_per_m2": 2.71, "asymmetry": 0.87, "isotope": "61Ni", "quadrupole_coupling_size_MHz": 10.6, "highest_NQR_line_MHz": 5.95}, "Ni2": {"Vzz_1e21_V_per_m2": -1.94, "asymmetry": 0.9, "isotope": "61Ni", "quadrupole_coupling_size_MHz": 7.62, "highest_NQR_line_MHz": 4.29}, "Pt1": {"Vzz_1e21_V_per_m2": 10.9, "asymmetry": 0.42, "Vzz_axis": "at 74° to its shortest bond (to Ni)"}, "Pt2": {"Vzz_1e21_V_per_m2": -5.84, "asymmetry": 0.98}, "Pt3": {"Vzz_1e21_V_per_m2": 2.85, "asymmetry": 0.42, "Vzz_axis": "at 52° to its shortest bond (to Ni)"}, "Pt4": {"Vzz_1e21_V_per_m2": -5.05, "asymmetry": 0.75, "Vzz_axis": "towards a neighbouring Pt"}}}, "structure": {"cell": {"a": 4.722, "b": 5.37, "c": 7.079, "alpha": 77.77, "beta": 71.35, "gamma": 89.19}, "sites": [["Cr", "1a", 0, 0, 0], ["Ni", "2i", 0.1638, 0.4156, 0.3344], ["Ni", "2i", 0.3446, 0.8319, 0.6628], ["Pt", "1c", 0, 0.5, 0], ["Pt", "2i", 0.1685, 0.9151, 0.343], ["Pt", "2i", 0.3219, 0.3319, 0.6612], ["Pt", "2i", 0.4888, 0.7493, 0.9991]], "relaxed_in": "r²SCAN", "starting_structure": "a calculated one from the Alexandria database"}, "ground_state": {"method": "r²SCAN", "program": "our DFT code", "energy_above_hull_meV_per_atom": 67, "magnetic_order": "ferrimagnetic"}, "notes_on_the_results": {"notes": ["At Pt4, a coarser mesh of k-points changes the gradient by 6%.", "By Löwdin's projections in our DFT code, Pt1's d orbitals hold 9.01 electrons, and dxy + dx²−y² − (dxz + dyz)/2 − dz² is 0.00, with z along the axis of Vzz; Pt2's d orbitals hold 9.00 electrons, and dxy + dx²−y² − (dxz + dyz)/2 − dz² is +0.05, with z along the axis of Vzz; Pt4's d orbitals hold 8.99 electrons, and dxy + dx²−y² − (dxz + dyz)/2 − dz² is +0.04, with z along the axis of Vzz. These counts move charge from anions to cations, so they compare only between sites with like neighbours, and to about 0.03 electron. A positive imbalance makes Vzz more positive, but uneven p orbitals, which aren't counted, often outweigh it.", "The gradient at Pt1, Pt2, Pt3 and Pt4 is what is left of large parts that cancel.", "The gradient at Ni1 and Ni2 is less sure than the known error says. In our repeats of gradients over 0.3 × 10²¹ V/m² that passed our other checks, our DFT code's and VASP's sizes differed by over a quarter at 17 of 48 sites of Ni, against 4% of the sites of most other elements.", "At Cr, Ni1 and Ni2, a coarser mesh of k-points may change the gradient by up to a quarter, or by 0.04 × 10²¹ V/m² where it is small.", "We haven't compared a gradient at Pt1, Pt2, Pt3 and Pt4 with measurement, so the known error doesn't cover it.", "Where the asymmetry is near 1, Vzz's sign and axis say little."]}, "run_times": {"this_property": ["Our DFT code, r²SCAN single point with electric field gradients (12 atoms, 1,152 k-points, spin-polarised): 6.1 min on 16 vCPUs (Intel Xeon).", "Our DFT code, r²SCAN single point with electric field gradients on a coarser k-mesh as a check (12 atoms, 540 k-points, spin-polarised): 4.3 min on 16 vCPUs (Intel Xeon).", "Our DFT code, r²SCAN single point (12 atoms, 540 k-points, spin-polarised): 2.8 min on 16 vCPUs (AMD EPYC).", "Together these used 3.5 vCPU-hours."]}}